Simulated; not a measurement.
{"formula": "BaTiO3", "space_group": "P4mm", "property": "a dopant's or impurity's charge states, levels and formation energy", "of": {"defect": "interstitial Cr"}, "series": ["Guests between the atoms in BaTiO3 (P4mm)", "Cr between the atoms in different crystals"], "results": {"r²SCAN": {"method": {"name": "r²SCAN supercell at one k-point, searched from several starting structures in PBEsol, with more supplied afterwards, corrected for its size, and set against HSE06's band edges, with the energies of the states that are stable or nearly so from a larger supercell of 130 atoms", "program": "VASP 6.6.1 for the supercells and the alignment of the band edges, and our DFT code for the host's permittivities, gap in HSE06 and competing phases, with our own scripts for the search, the relaxations and the size correction", "known_error": "As it's run here, against 10 measured levels of interstitials (all in Si or Ge), this method was 0.08 eV off on average, or 7% of the gap (18% at worst), where guessing mid-gap is 27% off. Any that it didn't find in the gap (2) count as at its edge. That passed our mark. The tests of the method as it's run here weren't blind: the calculation, and our rules for which values count, were refined after results on those cases had been seen, though nothing was fitted to them. Formation energies were checked only for 8 interstitial 3d metals in Si, and were 0.43 eV (16%) from measured ones on average, and mostly too low.", "formation_energies": "They are VASP's, all lowered by 0.42 eV, which is our DFT code's difference from it on single points at a charge of +2, each with its own elements. That is because VASP's PAW files here are lighter. At a charge of +6 the shifted energy still lies about 0.26 eV above our DFT code's. The codes' difference can change with the guest's valence and bonds, so at another charge most of that shift may not apply."}, "values": {"host_band_gap_in_HSE06_eV": 3.31, "stable_charges": [6, 4, 3, 2, 1], "further_charges_may_be_stable": true, "transition_levels": [{"charges": "+6/+4", "above_valence_band_eV": 0.8, "below_conduction_band_eV": 2.5}, {"charges": "+4/+3", "above_valence_band_eV": 0.85, "below_conduction_band_eV": 2.46}, {"charges": "+3/+2", "above_valence_band_eV": 1.56, "below_conduction_band_eV": 1.75}, {"charges": "+2/+1", "above_valence_band_eV": null, "below_conduction_band_eV": null}], "formation_energy_with_fermi_level_at_valence_band_top_eV": {"+6": -6.95, "+5": -5.96, "+4": -5.34, "+3": -4.49, "+2": -2.93, "+1": null}, "formation_energy_with_fermi_level_in_mid_gap_eV": 0.38, "growth_for_these_energies": {"favours_the_defect": "most", "chemical_potentials_from_elements_at_0_K_eV": {"Cr": 0.0}, "in_equilibrium_with": ["elemental Cr"]}, "unpaired_electrons": {"+6": 0, "+4": 2, "+3": 3, "+2": 4}, "capture_of_a_carrier": {"charge_before": 3, "captures": "electron", "zero_phonon_line_eV": 1.75, "relaxation_energy_eV": 0.89, "mean_phonon_energy_meV": 76, "huang_rhys_factor": 11.7, "classical_barrier_to_nonradiative_capture_eV": 0.21, "emission_peak_if_radiative_eV": 0.86, "emission_width_at_300_K_eV": 0.64}}, "bader_charges": {"method": "Bader's partition of r²SCAN's density in our DFT code, on VASP's structures and spins, in units of e. They are usually much smaller than formal charges.", "by_the_cell's_charge": {"+6": {"guest": 2.22, "nearest_neighbours": [{"element": "O", "count": 4, "mean_charge": -0.98, "in_the_perfect_crystal": -1.29}]}, "+4": {"guest": 1.86, "nearest_neighbours": [{"element": "O", "count": 4, "mean_charge": -1.18, "in_the_perfect_crystal": -1.3}]}, "+3": {"guest": 1.66, "nearest_neighbours": [{"element": "O", "count": 4, "mean_charge": -1.26, "in_the_perfect_crystal": -1.3}]}, "+2": {"guest": 1.37, "nearest_neighbours": [{"element": "O", "count": 4, "mean_charge": -1.31, "in_the_perfect_crystal": -1.3}]}}}, "second_code": {"method": "Our DFT code repeated the stable states in r²SCAN as single points on VASP's structures and spins, with its own PAW files and its own energies of the elements. It then searched each for a lower electronic state, with the spin free and the atoms held. The structures, the band edges, any change in a larger supercell and any hydrogen-like estimate are taken from the first calculation, so those aren't checked.", "levels_above_valence_band": {"(+6/+4)": {"VASP_eV": 0.8, "dft_eV": 0.87, "difference_as_percent_of_the_gap": 2.0}, "(+4/+3)": {"VASP_eV": 0.85, "dft_eV": 0.93, "difference_as_percent_of_the_gap": 2.4}, "(+3/+2)": {"VASP_eV": 1.56, "dft_eV": 1.61, "difference_as_percent_of_the_gap": 1.5}}, "formation_energy_from_the_elements_in_mid_gap": {"dft_eV": 0.38, "difference_as_percent": -52.7}, "search_by_charge": {"+6": "It found no state more than 0.05 eV lower.", "+4": "It found no state more than 0.05 eV lower.", "+3": "It found no state more than 0.05 eV lower.", "+2": "It found no state more than 0.05 eV lower."}}}, "HSE06": {"method": {"name": "HSE06 supercell at one k-point, with the atoms relaxed from where r²SCAN left them after a search in PBEsol, and also from where the other hybrid did, and from the structures that were supplied afterwards, and corrected for its size, with r²SCAN's changes of energy in a larger supercell of 130 atoms", "program": "Our DFT code, after the semilocal runs in VASP 6.6.1, with our own scripts for the search, the relaxations and the size correction", "known_error": "As it's run here, against 9 measured levels of interstitials (all in Si or Ge), this method was 0.13 eV off on average, or 12% of the gap (28% at worst), where guessing mid-gap is 26% off. Any that it didn't find in the gap (2) count as at its edge. That missed our pass mark, since it lacked over a fifth of the levels. It gave no value for 1 more. The tests of the method as it's run here weren't blind: the calculation, and our rules for which values count, were refined after results on those cases had been seen, though nothing was fitted to them."}, "values": {"host_band_gap_eV": 3.35, "stable_charges": null, "transition_levels": [{"charges": "+6/+5", "above_valence_band_eV": 0.28, "below_conduction_band_eV": 3.07}, {"charges": "+5/+4", "above_valence_band_eV": 0.36, "below_conduction_band_eV": 2.99}, {"charges": "+4/+3", "above_valence_band_eV": 0.37, "below_conduction_band_eV": 2.98}, {"charges": "+3/+2", "above_valence_band_eV": 1.52, "below_conduction_band_eV": 1.83}, {"charges": "+2/+1", "above_valence_band_eV": null, "below_conduction_band_eV": null}, {"charges": "+1/0", "above_valence_band_eV": null, "below_conduction_band_eV": null}], "capture_of_a_carrier": {"charge_before": 3, "captures": "electron", "zero_phonon_line_eV": 1.83, "relaxation_energy_eV": 1.02, "mean_phonon_energy_meV": 81, "huang_rhys_factor": 12.6, "classical_barrier_to_nonradiative_capture_eV": 0.16, "emission_peak_if_radiative_eV": 0.81, "emission_width_at_300_K_eV": 0.71}}}, "DD-RSH-CAM": {"method": {"name": "DD-RSH-CAM supercell at one k-point, with the atoms relaxed from where r²SCAN left them after a search in PBEsol, and also from where the other hybrid did, and from the structures that were supplied afterwards, and corrected for its size, with r²SCAN's changes of energy in a larger supercell of 130 atoms", "program": "Our DFT code, after the semilocal runs in VASP 6.6.1, with our own scripts for the search, the relaxations and the size correction", "known_error": "As it's run here, against 9 measured levels of interstitials (all in Si or Ge), this method was 0.23 eV off on average, or 20% of the gap (54% at worst), and mostly too high, where guessing mid-gap is 26% off. Any that it didn't find in the gap (2) count as at its edge. That missed our pass mark, since it lacked over a fifth of the levels. It gave no value for 1 more. The tests of the method as it's run here weren't blind: the calculation, and our rules for which values count, were refined after results on those cases had been seen, though nothing was fitted to them."}, "values": {"host_band_gap_eV": 4.31, "stable_charges": null, "transition_levels": [{"charges": "+3/+2", "above_valence_band_eV": 1.75, "below_conduction_band_eV": 2.56}, {"charges": "+2/+1", "above_valence_band_eV": 3.71, "below_conduction_band_eV": 0.61}, {"charges": "+1/0", "above_valence_band_eV": null, "below_conduction_band_eV": null}], "capture_of_a_carrier": {"charge_before": 3, "captures": "electron", "zero_phonon_line_eV": 2.56, "relaxation_energy_eV": 1.19, "mean_phonon_energy_meV": 83, "huang_rhys_factor": 14.3, "classical_barrier_to_nonradiative_capture_eV": 0.4, "emission_peak_if_radiative_eV": 1.38, "emission_width_at_300_K_eV": 0.77}}}}, "formation_energy_from_the_elements_in_mid_gap": {"about": "The guest comes from its element at 0 K, and any atom that it replaces returns to its own, so no compound limits their chemical potentials. The Fermi level is in the middle of HSE06's gap, and each method has its own lowest charge there. The elements have r²SCAN's structures and magnetic orders in each method, but for weak moments and moves worth under 0.05 eV, and any change that r²SCAN found in a larger supercell is added in each, unless the notes on HSE06 say otherwise. Unless it's noted otherwise, the r²SCAN and rev-vdW-DF2 values are VASP's, shifted by our DFT code's difference from it on single points in r²SCAN. The HSE06 value comes from the same code and supercells as its levels, with no dispersion forces. The rev-vdW-DF2 value comes from single points in VASP on r²SCAN's structures and spins, at each charge within 0.5 eV of the lowest in r²SCAN. HSE06's and rev-vdW-DF2's formation energies haven't been checked against measurements. The charge in mid-gap is +2 in r²SCAN, +3 in rev-vdW-DF2. The shift of VASP's values is 0.42 eV downwards.", "r²SCAN": {"program": "VASP, shifted towards our DFT code", "charge": 2, "energy_eV": 0.38}, "HSE06": {"no_value": "It isn't settled in this method."}, "rev-vdW-DF2": {"program": "VASP, shifted towards our DFT code", "charge": 3, "energy_eV": 0.96}, "agreement": {"on_the_sign": "they agree", "spread_eV": 0.58, "spread_as_percent_of_the_mean_size": 87}}, "explaining_quantities": {"about": "These are for the first supercell, and the charges that came out stable, except those whose energy is only an estimate. Each functional relaxes from the last one's structure, and stops once it's predicted to gain under 8 meV more (16 in r²SCAN, after its first step), so distances may be a few hundredths of an Å off its own minimum, or still the last one's. One k-point can split bonds that should be equal, by as much as 6% for a soft centre in a narrow gap, and so a splitting of that size doesn't show a real distortion. A guest's move off its site may be false too. Orbitals are Kohn–Sham ones at the supercell's one k-point, which misses the band edges, and count from that functional's own valence-band top with no correction for the cell's charge, so they aren't transition levels. The nearest atoms needn't all be bonded.", "host_band_edges_on_r²SCAN's_structure_with_the_mean_potentials_aligned": {"r²SCAN": {"valence_band_top_eV": 0.0, "conduction_band_bottom_eV": 2.18}, "HSE06": {"valence_band_top_eV": -0.72, "conduction_band_bottom_eV": 2.58}}, "r²SCAN": {"moments_and_shares": "within VASP's atomic spheres", "by_charge": {"+6": {"nearest_atoms_Å": {"O": [1.66, 1.67, 1.7, 1.78]}, "largest_move_of_a_host_atom_Å": 2.38, "the_cell's_moment_μB": 0, "highest_filled_orbital": {"eV": -0.35, "percent_on_the_guest": 0}, "lowest_empty_orbital": {"eV": 0.83, "percent_on_the_guest": 66}}, "+4": {"nearest_atoms_Å": {"O": [1.79, 1.79, 1.82, 1.82]}, "largest_move_of_a_host_atom_Å": 0.6, "the_cell's_moment_μB": 2, "moment_on_the_guest_μB": 1.7, "highest_filled_orbital": {"eV": -0.25, "percent_on_the_guest": 39}, "lowest_empty_orbital": {"eV": 0.49, "percent_on_the_guest": 65}}, "+3": {"nearest_atoms_Å": {"O": [1.85, 1.86, 1.86, 1.86]}, "largest_move_of_a_host_atom_Å": 0.6, "the_cell's_moment_μB": 3, "moment_on_the_guest_μB": 2.43, "highest_filled_orbital": {"eV": 0.28, "percent_on_the_guest": 60}, "lowest_empty_orbital": {"eV": 0.99, "percent_on_the_guest": 76}}, "+2": {"nearest_atoms_Å": {"O": [1.94, 1.94, 1.94, 1.94]}, "largest_move_of_a_host_atom_Å": 0.57, "the_cell's_moment_μB": 4, "moment_on_the_guest_μB": 3.09, "highest_filled_orbital": {"eV": 1.01, "percent_on_the_guest": 72}, "lowest_empty_orbital": {"eV": 2.44, "percent_on_the_guest": 1}}}}, "HSE06": {"moments_and_shares": "Hirshfeld's and Voronoi's, in our DFT code", "by_charge": {"+6": {"is_settled": false, "nearest_atoms_Å": {"O": [1.59, 1.79, 1.81, 1.85, 1.87]}, "largest_move_of_a_host_atom_Å": 0.88, "the_cell's_moment_μB": 0, "moment_on_the_guest_μB": 0.96, "highest_filled_orbital": {"eV": -0.43, "percent_on_the_guest": 2}, "lowest_empty_orbital": {"eV": 1.85, "percent_on_the_guest": 10}}, "+5": {"is_settled": false, "nearest_atoms_Å": {"O": [1.71, 1.72, 1.73, 1.91, 1.93]}, "largest_move_of_a_host_atom_Å": 1.21, "the_cell's_moment_μB": 1, "moment_on_the_guest_μB": 0.97, "highest_filled_orbital": {"eV": -0.38, "percent_on_the_guest": 5}, "lowest_empty_orbital": {"eV": 1.98, "percent_on_the_guest": 59}}, "+4": {"is_settled": false, "nearest_atoms_Å": {"O": [1.74, 1.74, 1.84, 1.85]}, "largest_move_of_a_host_atom_Å": 0.64, "the_cell's_moment_μB": 2, "moment_on_the_guest_μB": 1.82, "highest_filled_orbital": {"eV": -0.5, "percent_on_the_guest": 4}, "lowest_empty_orbital": {"eV": 1.61, "percent_on_the_guest": 57}}, "+3": {"is_settled": false, "nearest_atoms_Å": {"O": [1.85, 1.86, 1.86, 1.86]}, "largest_move_of_a_host_atom_Å": 0.63, "the_cell's_moment_μB": 3, "moment_on_the_guest_μB": 2.54, "highest_filled_orbital": {"eV": -0.21, "percent_on_the_guest": 38}, "lowest_empty_orbital": {"eV": 2.67, "percent_on_the_guest": 70}}, "+2": {"is_settled": false, "nearest_atoms_Å": {"O": [1.95, 1.95, 1.95, 1.95]}, "largest_move_of_a_host_atom_Å": 0.59, "the_cell's_moment_μB": 4, "moment_on_the_guest_μB": 3.31, "highest_filled_orbital": {"eV": 0.7, "percent_on_the_guest": 67}, "lowest_empty_orbital": {"eV": 3.67, "percent_on_the_guest": 1}}}}, "DD-RSH-CAM": {"moments_and_shares": "Hirshfeld's and Voronoi's, in our DFT code", "by_charge": {"+6": {"is_settled": false, "nearest_atoms_Å": {"O": [1.58, 1.79, 1.81, 1.85, 1.85]}, "largest_move_of_a_host_atom_Å": 0.93, "the_cell's_moment_μB": 0, "moment_on_the_guest_μB": 1.14, "highest_filled_orbital": {"eV": -0.42, "percent_on_the_guest": 0}, "lowest_empty_orbital": {"eV": 2.89, "percent_on_the_guest": 50}}, "+3": {"is_settled": false, "nearest_atoms_Å": {"O": [1.81, 1.82, 1.9, 1.9]}, "largest_move_of_a_host_atom_Å": 0.66, "the_cell's_moment_μB": 3, "moment_on_the_guest_μB": 2.68, "highest_filled_orbital": {"eV": -0.5, "percent_on_the_guest": 0}, "lowest_empty_orbital": {"eV": 3.79, "percent_on_the_guest": 66}}, "+2": {"is_settled": false, "nearest_atoms_Å": {"O": [1.94, 1.95, 1.95, 1.95]}, "largest_move_of_a_host_atom_Å": 0.62, "the_cell's_moment_μB": 4, "moment_on_the_guest_μB": 3.41, "highest_filled_orbital": {"eV": 0.41, "percent_on_the_guest": 64}, "lowest_empty_orbital": {"eV": 4.66, "percent_on_the_guest": 1}}, "+1": {"is_settled": false, "nearest_atoms_Å": {"O": [1.95, 1.95, 1.95, 1.95]}, "largest_move_of_a_host_atom_Å": 0.62, "the_cell's_moment_μB": 3, "moment_on_the_guest_μB": 3.4, "highest_filled_orbital": {"eV": 1.86, "percent_on_the_guest": 1}, "lowest_empty_orbital": {"eV": 4.79, "percent_on_the_guest": 0}}}}}, "structure": {"host": {"relaxed_in": "r²SCAN", "relaxed_by": "our DFT code", "cell": {"a": 3.972, "c": 4.113}, "sites": [["Ba", "1a", 0, 0, 0], ["Ti", "1b", 0.5, 0.5, 0.4818], ["O", "1b", 0.5, 0.5, 0.0394], ["O", "2c", 0.5, 0, 0.5223]], "starting_structure": "a measured one from the Crystallography Open Database"}, "defect_in_r²SCAN": {"supercell_vectors_Å": [[-3.972, -7.944, -4.113], [3.972, -7.944, 4.113], [-7.944, 3.972, 4.113]], "the_16_nearest_atoms_from_the_guest_by_charge_Å": {"+6": [["O", 1.64, -0.19, -0.22], ["O", -0.21, 1.64, -0.22], ["O", -0.11, -0.13, 1.69], ["O", -0.62, -0.62, -1.55], ["O", -2.21, -0.24, 0.27], ["O", -0.25, -2.24, 0.23], ["Ti", -1.9, -1.87, -0.4], ["Ba", 1.85, 1.86, 1.89], ["Ba", 1.77, -2.2, 1.9], ["Ba", 1.82, 1.78, -2.26], ["Ba", -2.18, 1.79, 1.94], ["Ba", 1.76, -2.16, -2.24], ["Ba", -2.18, 1.71, -2.28], ["Ti", -0.29, 3.83, -0.39], ["Ba", -2.18, -2.2, 2.34], ["Ti", 3.97, -0.17, -0.28]], "+4": [["O", 0.01, -1.79, 0.03], ["O", 0.0, 1.79, 0.06], ["O", -1.82, 0.01, 0.04], ["O", 1.82, 0.0, 0.05], ["Ba", 0.02, 0.03, 2.58], ["Ba", -0.02, -0.01, -2.62], ["Ti", 2.09, 2.1, -0.15], ["Ti", -2.1, -2.08, -0.15], ["Ti", 2.11, -2.09, -0.17], ["Ti", -2.11, 2.09, -0.15], ["O", 1.94, 1.95, -1.95], ["O", -1.96, -1.96, -1.97], ["O", -1.97, 1.98, -1.96], ["O", 1.97, -1.97, -1.99], ["O", -1.95, -1.95, 2.11], ["O", -1.98, 1.99, 2.16]], "+3": [["O", 0.01, -1.85, 0.02], ["O", -1.86, 0.01, 0.03], ["O", 0.0, 1.86, 0.05], ["O", 1.86, 0.01, 0.04], ["Ba", 0.02, 0.04, 2.57], ["Ba", -0.02, -0.01, -2.61], ["Ti", 2.06, 2.07, -0.17], ["Ti", -2.07, -2.06, -0.17], ["Ti", 2.07, -2.07, -0.18], ["Ti", -2.08, 2.07, -0.17], ["O", 1.95, 1.97, -1.98], ["O", -1.97, -1.98, -2.0], ["O", -1.97, 1.99, -1.99], ["O", 1.99, -1.97, -2.0], ["O", -1.95, -1.95, 2.14], ["O", 1.98, -1.97, 2.2]], "+2": [["O", 0.01, -1.94, 0.04], ["O", 1.94, 0.0, 0.06], ["O", -1.94, 0.0, 0.06], ["O", 0.0, 1.94, 0.07], ["Ba", 0.01, 0.03, 2.57], ["Ba", -0.03, -0.02, -2.59], ["Ti", 2.02, 2.04, -0.14], ["Ti", 2.03, -2.04, -0.16], ["Ti", -2.05, -2.03, -0.13], ["Ti", -2.06, 2.04, -0.14], ["O", 1.94, 1.96, -1.96], ["O", -1.98, -1.98, -1.97], ["O", -1.98, 1.98, -1.96], ["O", 1.98, -1.97, -1.98], ["O", -1.96, -1.95, 2.16], ["O", 1.98, -1.98, 2.22]]}}}, "notes": {"on all the methods": ["By its imaginary polar vibration the perfect crystal would distort at 0 K, and these numbers are for the undistorted form.", "Charges from +6 to 0 were calculated, in a supercell of 60 atoms whose images lie 9.8 Å apart. There, at one mean-value k-point, away from Γ, VASP relaxed 114 defect structures with PBEsol, and then, with r²SCAN, the best at each charge that the defect held. A relaxation stops, often at its first step in the second functional, once it is predicted to gain under 4 meV more in the first or 8 meV in the second (16 after its first step), and that gain is counted. One that runs out of steps may have up to 50 meV left. The size correction (after Kumagai and Oba) uses a static permittivity taken as 21 to over 200 by axis. In our DFT code's perturbation theory with r²SCAN a polar vibration is imaginary, at 130i cm⁻¹, so the crystal has no static permittivity of its own, and that vibration is taken as real and very soft. Of the structures in PBEsol, 60 began from random places, at charges of +6, +5, +4, +3 and +2, and two of these came to no usable end. Where PBEsol left other forms near the best there, the lowest few were relaxed in r²SCAN too. Last, six in PBEsol began from the best structure of a nearby charge. That stage, with its finds carried to nearby charges, lowered the first supercell's own state by 0.21 eV at +6. Since the first supercell's size can decide between close structures, four more of them, at charges of +6, +5 and +4, were relaxed in r²SCAN in a larger one too. No clearly lower state came of that. After all that, one more structure was supplied, since other runs of ours suggested a lower state or a further stable charge. At +6 there was one that we had reached by relaxations, at this charge or others, from a starting structure with the guest in a host atom's place and that atom beside it. That one was relaxed in r²SCAN in the first supercell and, if it was sound there, in the larger one, which decides. That lowered r²SCAN's own state by 0.41 eV at +6. Each form that we had reached so was also tried in PBEsol at any nearby charge where it seemed promising, and only the best were supplied.", "But for what was supplied, only its likeliest places and some random ones were calculated, so a lower one may have been missed.", "A guest that takes a host atom's site, and leaves that atom between the others, can count as this defect too, but the search often misses such forms. The values aren't compared with those of the two as separate defects, which may cost less.", "Only the nearest neighbours are listed, so longer bonds may be left out.", "Every value leaves out spin–orbit coupling, which in r²SCAN hardly changes the host's gap.", "The host was relaxed with its symmetry kept. On a coarser k-mesh that both codes took, VASP's gap with the supercell's PAW files differs from our DFT code's in HSE06 by −0.095 eV (−2.9%), and in DD-RSH-CAM by −0.104 eV (−2.4%). The conduction-band bottom is set by our DFT code's gap, so depths below it from VASP's cells would change by as much against VASP's own.", "DD-RSH-CAM's share of exact exchange comes from the electronic permittivity in r²SCAN, and wasn't made self-consistent. Fitted to the screening in the random-phase approximation on r²SCAN's bands, its inverse range is 1.45 Å⁻¹.", "The search can still miss a lower structure. In 91 settled defects of a random sample, twelve further random starting structures at each charge that they held lowered the least energy at some Fermi level by over 0.1 eV in 11, in r²SCAN's first supercell. The median of those falls was 0.4 eV (17% of the gap), and the largest 1.9 eV. Counting unstable charges too, 27 of 424 states fell by over 0.1 eV. This record's values include no such further random structures.", "At a charge of +6, the stage with random starts replaced the search's earlier state, for a gain of under 0.5 eV. That earlier state may not have gone on to any larger supercell or hybrid, where it could be the lower. ", "To scale any error here, 0.1 eV is 3% of this crystal's gap in HSE06. The tests and other runs of ours that the methods' notes cite mostly used earlier builds of the programs."], "on r²SCAN": ["Aligned by the mean electrostatic potential, HSE06's valence-band top lies 0.73 eV below r²SCAN's, and its conduction-band bottom 0.40 eV above r²SCAN's, whose gap is 2.18 eV with the supercell's settings. Unless it is said below, a deep level stays put while those edges move, so its depth changes by that edge's shift.", "With r²SCAN, VASP also relaxed the states that are stable or nearly so in a larger supercell, of 130 atoms whose images lie 12.6 Å apart, and corrected them likewise. That changed their energies by +0.60 eV at +6, +0.15 eV at +5, −0.02 eV at +4, −0.03 eV at +3 and −0.05 eV at +2. The results include those changes, while the structures and the relaxation that follows a capture are the first cell's. Any other charge takes the change of the nearest one that was repeated. Counting from the valence-band top, the first cell alone gave (+6/+3) at 1.03 eV; (+3/+2) at 1.58 eV; (+2/+1) not settled; (+1/0) not settled. A still larger cell might move (+6/+4) by up to as much again, either way.", "The level (+6/+4) takes more than one electron at once (negative U), and there the charge +5 lies 0.19 eV higher. The level (+2/+1) isn't given: a further electron may well be held like the one before it, but this method can't show how deeply. It isn't known whether the defect can turn negative.", "At a charge of +4, with two unpaired electrons and 86% of the atoms' spin on one Cr, it has 4 O at 1.79 to 1.82 Å. At a charge of +3, with three unpaired electrons and 90% of the atoms' spin on one Cr, it has 4 O at 1.86 Å. At a charge of +2, with four unpaired electrons and 88% of the atoms' spin on one Cr, it has 4 O at 1.94 Å. At a charge of +6, it has 4 O at 1.66 to 1.78 Å, and one Ti atom has moved 2.4 Å away from it.", "At a charge of +3 the defect can capture an electron from the conduction-band bottom, which frees 1.75 eV. The atoms then move, by 1.2 amu^½ Å in mass-weighted distance, and give 0.89 eV to phonons, so the emission peaks at 0.86 eV. Of that relaxation, 0.37 eV is the correction for the cell's size, mostly for the ions' polarisation beyond it. The motion and its forces are only those within the cell. By the forces that set off that motion, the phonons' mean energy is 76 meV, and so the Huang–Rhys factor is 12. That makes the band 0.61 eV wide at half its height in the cold, and 0.64 eV at 300 K. The two states' parabolas cross 0.21 eV up, which is the classical barrier to capture without light. Any error in HSE06's gap passes into these energies. Stiff modes rule the phonons' mean energy, so the Huang–Rhys factor is a lower bound. This isn't the light of a transition within Cr's own d or f shells, which wasn't calculated. In our tests of an earlier version of this method in GaN, emission peaks were 0.15 to 0.9 eV too low, or 4 to 26% of its gap.", "Where Cr has a partly filled d or f shell, its levels are less sure, since r²SCAN misplaces such a shell. At a charge of +6 the correction for the cell's size is 1.5 eV. It takes the charge as a point, and hasn't been tested here at so high a charge, so what rests on that state is less sure than usual.", "These further numbers aren't settled. States at a charge of +1 and 0 aren't counted, since some of the charge is in a band. If they are counted, then by r²SCAN's own states, at +6, +5, +4, +3, +2, +1 and 0, the metastable (+1/0) lies 0.52 eV below the conduction-band bottom, and (+2/+1) lies 1.28 eV inside the conduction band. A carrier in a wide orbital is counted from its band edge there, and moves with it from r²SCAN to HSE06. The energy of so spread an electron depends on the cell. At its one k-point, the perfect crystal's lowest empty level lies 0.33 eV above the conduction-band bottom.", "Whether a charge more negative than +1 is stable isn't known, since that turns on an energy that this method can't give.", "These numbers aren't settled, and are only for information. With the Fermi level at the valence-band top, the formation energy came out at 0.37 eV or less at a charge of +1 and 3.68 eV or less at 0. A bound isn't a run's energy, but that of the next charge with a weakly bound carrier added.", "With the Fermi level less than 1.50 eV above the valence-band top its energy is below zero, so it would form until it had pushed the Fermi level back.", "The size correction reaches 1.5 eV in the first supercell, so the energy at a charge of +6 is less sure. In such a compound of Ti, HSE06's gap may be too wide as well as too narrow, and the levels' depths err with it. The edges' error also passes into the formation energies of charged states, and of those with a shallow or localised carrier.", "The chemical potentials rest on energies at 0 K in r²SCAN, by our DFT code, of the elements, the host and any competing phases, each relaxed within its symmetry and searched for lower magnetic states in small cells. Those phases were picked from lists of known and predicted crystals by earlier calculations and learned potentials' estimates, so one may have been missed. Unmeasured cells that seem to be only the host with a little of the guest weren't counted.", "At a charge of +6 it has pushed one Ti so far that it may have taken that atom's site, and left that atom as the interstitial. The two may then cost less apart."], "on HSE06": ["Our DFT code then relaxed the perfect cell and nine of the defect's structures in HSE06, on the same lattice. The perfect cell's atoms moved by up to 0.03 Å, which gained 0.16 eV, and the defect's structures were given the same moves beforehand. The valence-band top and the gap of 3.35 eV are HSE06's by our DFT code for the crystal's own cell, whose atoms were relaxed likewise, but on a k-mesh and with its symmetry kept. That widened the gap by 0.04 eV.", "At each structure's end our DFT code searched for a lower electronic state, with the net spin free. The atoms were held in that search, so it can miss a state that is lower only once they have moved. For the states that count it found none more than 0.03 eV lower.", "At a charge of +6 the defect was also relaxed from the structure and spin that it has in DD-RSH-CAM, which gave the state that counts, whose gain on relaxing is from there. At a charge of +1 the defect was also relaxed from the structure and spin that it has in DD-RSH-CAM, which gave the state that counts, whose gain on relaxing is from there. Last, this hybrid relaxed the defect straight from each supplied structure. At +6 that gave no clearly lower state that is counted.", "With r²SCAN, VASP also relaxed the states that are stable or nearly so in a larger supercell, of 130 atoms whose images lie 12.6 Å apart, and corrected them likewise. That changed their energies by +0.60 eV at +6, +0.15 eV at +5, −0.02 eV at +4, −0.03 eV at +3 and −0.05 eV at +2. HSE06 wasn't run in that cell, and its energies at those charges are given the same changes. A still larger cell might move a level by up to as much again, either way. Any other charge takes the change of the nearest one that was repeated. But the hybrid's state takes +0.22 eV at +6 instead, which is r²SCAN's change for another of its structures or spins.", "As the Fermi level rises through the gap, the defect's charge seems to go from +6 to +5, then +4, then +3, then +2, then +1, then 0. (+6/+5) lies 0.28 eV above the valence-band top and 3.07 eV below the conduction-band bottom. (+5/+4) lies 0.36 eV above the valence-band top and 2.99 eV below the conduction-band bottom. (+4/+3) lies 0.37 eV above the valence-band top and 2.98 eV below the conduction-band bottom. (+3/+2) lies 1.52 eV above the valence-band top and 1.83 eV below the conduction-band bottom. (+2/+1) isn't settled: at a charge of +1, a further electron may well be held like the one before it, but this method can't show by how much. (+1/0) isn't settled: at a charge of +1, a further electron may well be held like the one before it, but this method can't show by how much. It isn't known whether the defect can turn negative.", "Counting from the valence-band top, the study from r²SCAN's energies, in HSE06's gap of 3.31 eV on r²SCAN's structure, has (+6/+4) at 0.80 eV; (+4/+3) at 0.85 eV; (+3/+2) at 1.56 eV; (+2/+1) not settled; (+1/0) not settled. Not all of that study's levels are settled.", "At a charge of +4, with two unpaired electrons and 76% of the atoms' spin on one Cr, it has 4 O at 1.74 to 1.85 Å. At a charge of +5, with one unpaired electron and 78% of the atoms' spin on one Cr, it has 5 O at 1.71 to 1.93 Å, and one O atom has moved 1.2 Å towards it. At a charge of +3, with three unpaired electrons and 85% of the atoms' spin on one Cr, it has 4 O at 1.86 Å. At a charge of +6, it has 5 O at 1.59 to 1.87 Å, and 4 O atoms have moved 0.8 to 0.9 Å off their sites. At a charge of +2, with four unpaired electrons and 83% of the atoms' spin on one Cr, it has 4 O at 1.95 Å.", "The defect's own relaxation in HSE06 gained 0.07 eV at +6, 0.22 eV at +5, 0.11 eV at +4, 0.04 eV at +3, 0.03 eV at +2 and 0.04 eV at +1.", "At a charge of +3 the defect can capture an electron from the conduction-band bottom, which frees 1.83 eV. The atoms then move, by 1.3 amu^½ Å in mass-weighted distance, and give 1.02 eV to phonons, so the emission peaks at 0.81 eV. Of that relaxation, 0.40 eV is the correction for the cell's size, mostly for the ions' polarisation beyond it. The motion and its forces are only those within the cell. By the forces that set off that motion, the phonons' mean energy is 81 meV, and so the Huang–Rhys factor is 13. That makes the band 0.67 eV wide at half its height in the cold, and 0.71 eV at 300 K. The two states' parabolas cross 0.16 eV up, which is the classical barrier to capture without light. Any error in HSE06's gap passes into these energies. Stiff modes rule the phonons' mean energy, so the Huang–Rhys factor is a lower bound. This isn't the light of a transition within Cr's own d or f shells, which wasn't calculated. This hybrid's light, as it's calculated here, wasn't checked against measurement.", "Where Cr has a partly filled d or f shell, its levels are less sure, since its starting structures and spins come mostly from semilocal functionals, and a hybrid too can misplace such a shell. That near the valence-band top, and at so high a charge, (+6/+5) may not lie in the gap at all, given the error of the correction for the cell's size. At a charge of +6 the correction for the cell's size is 0.5 eV. It takes the charge as a point, and hasn't been tested here at so high a charge, so what rests on that state is less sure than usual.", "These further numbers aren't settled. By HSE06's own states, at +6, +5, +4, +3, +2 and +1, (+2/+1) lies 0.00 eV inside the conduction band.", "The charges +5 and +4 are stable by 0.04 eV at most, which is within this method's error, so they may not all be stable. In such a compound of Ti, HSE06's gap may be too wide as well as too narrow, and the levels' depths err with it.", "The search can miss holes that are trapped on separate anions, and the hybrid was given a further start for them only where its notes say so, on one choice of atoms. So a state with several holes may lie lower than any here, by some tenths of an eV or more, which would move or add levels on the valence band's side."], "on DD-RSH-CAM": ["Our DFT code then relaxed the perfect cell and nine of the defect's structures in DD-RSH-CAM, on the same lattice. The perfect cell's atoms moved by up to 0.04 Å, which gained 0.24 eV, and the defect's structures were given the same moves beforehand. The valence-band top and the gap of 4.31 eV are DD-RSH-CAM's by our DFT code for the crystal's own cell, whose atoms were relaxed likewise, but on a k-mesh and with its symmetry kept. That widened the gap by 0.05 eV. DD-RSH-CAM's share of exact exchange falls from 100% at short range to 18% at long range, which is the inverse of the crystal's electronic permittivity, and is half way between at 0.3 Å. Where a band edge is made of d levels whose shell isn't full, DD-RSH-CAM's gap can be far too wide: by 1 to 3 eV in the monoxides from MnO to NiO (Liu et al., 2020, J. Phys.: Condens. Matter 32, 015502). In our tests it is 0.7 eV too wide in TiO₂, whose shell is empty, and in LiCoO₂, whose cobalt has no moment, it is 6.5 eV where HSE06 gives 4.2.", "At a charge of +6 the last holes include some on the host's atoms, up to 3.2 Å from the guest. Their level of 0.58 eV is hardly deeper, if at all, than that of a hole in the perfect crystal, which we estimate at 0.93 eV. So that charge isn't counted. Whether a charge more positive than +3 is stable isn't known.", "At each structure's end our DFT code searched for a lower electronic state, with the net spin free. The atoms were held in that search, so it can miss a state that is lower only once they have moved. At a charge of +6 the state that counts is that search's, with opposed moments and no net spin, and lies 1.09 eV below the state with no net spin from which the search began, which is part of its gain on relaxing.", "At a charge of +6 the defect was also relaxed from the structure and spin that it has in HSE06, which gave no clearly lower state that it holds tightly. At a charge of +1 the defect was also relaxed from the structure and spin that it has in HSE06, which gave no clearly lower state that it holds tightly. Last, this hybrid relaxed the defect straight from each supplied structure. At +6 that gave no clearly lower state that is counted.", "With r²SCAN, VASP also relaxed the states that are stable or nearly so in a larger supercell, of 130 atoms whose images lie 12.6 Å apart, and corrected them likewise. That changed their energies by +0.60 eV at +6, +0.15 eV at +5, −0.02 eV at +4, −0.03 eV at +3 and −0.05 eV at +2. DD-RSH-CAM wasn't run in that cell, and its energies at those charges are given the same changes. A still larger cell might move a level by up to as much again, either way. Any other charge takes the change of the nearest one that was repeated. But the hybrid's state takes +0.22 eV at +6 instead, which is r²SCAN's change for another of its structures or spins.", "As the Fermi level rises through the gap, the defect's charge seems to go from +6 to +3, then +2, then +1, then 0. (+6/+3) isn't settled, and came out 0.58 eV above the valence-band top and 3.73 eV below the conduction-band bottom. It takes more than one electron at once (negative U), and there the charge +5 lies 0.47 eV higher and +4 lies 0.23 eV higher. (+3/+2) lies 1.75 eV above the valence-band top and 2.56 eV below the conduction-band bottom. (+2/+1) lies 3.71 eV above the valence-band top and 0.61 eV below the conduction-band bottom. (+1/0) isn't settled: at a charge of 0, a further electron may well be held like the one before it, but this method can't show by how much. It isn't known whether the defect can turn negative.", "Counting from the valence-band top, the study from r²SCAN's energies, in HSE06's gap of 3.3 eV, has (+6/+4) at 0.80 eV; (+4/+3) at 0.85 eV; (+3/+2) at 1.56 eV; (+2/+1) not settled; (+1/0) not settled. That puts (+6/+4) 2.50 eV, (+4/+3) 2.46 eV and (+3/+2) 1.75 eV below HSE06's conduction-band bottom. Not all of that study's levels are settled.", "At a charge of +3, with three unpaired electrons and 86% of the atoms' spin on one Cr, it has 4 O at 1.81 to 1.90 Å. At a charge of +6, it has 5 O at 1.58 to 1.85 Å, and 4 O atoms have moved 0.8 to 0.9 Å off their sites. At a charge of +2, with four unpaired electrons and 85% of the atoms' spin on one Cr, it has 4 O at 1.95 Å. At a charge of +1, with three unpaired electrons and 71% of the atoms' spin on one Cr, it has 4 O at 1.95 Å.", "The defect's own relaxation in DD-RSH-CAM gained 1.79 eV at +6, 0.44 eV at +5, 0.13 eV at +4, 0.15 eV at +3, 0.05 eV at +2 and 0.60 eV at +1.", "At a charge of +3 the defect can capture an electron from the conduction-band bottom, which frees 2.56 eV. The atoms then move, by 1.5 amu^½ Å in mass-weighted distance, and give 1.19 eV to phonons, so the emission peaks at 1.38 eV. Of that relaxation, 0.47 eV is the correction for the cell's size, mostly for the ions' polarisation beyond it. The motion and its forces are only those within the cell. By the forces that set off that motion, the phonons' mean energy is 83 meV, and so the Huang–Rhys factor is 14. That makes the band 0.74 eV wide at half its height in the cold, and 0.77 eV at 300 K. The two states' parabolas cross 0.40 eV up, which is the classical barrier to capture without light. Any error in DD-RSH-CAM's gap passes into these energies. Stiff modes rule the phonons' mean energy, so the Huang–Rhys factor is a lower bound. This isn't the light of a transition within Cr's own d or f shells, which wasn't calculated. This hybrid's light, as it's calculated here, wasn't checked against measurement.", "Where Cr has a partly filled d or f shell, its levels are less sure, since its starting structures and spins come mostly from semilocal functionals, and a hybrid too can misplace such a shell. At a charge of +6 the correction for the cell's size is 0.7 eV. It takes the charge as a point, and hasn't been tested here at so high a charge, so what rests on that state is less sure than usual.", "The search can miss holes that are trapped on separate anions, and the hybrid was given a further start for them only where its notes say so, on one choice of atoms. So a state with several holes may lie lower than any here, by some tenths of an eV or more, which would move or add levels on the valence band's side."]}, "run_times": ["HSE06 single point, with a search for lower states, in our DFT code, 2 runs (60 to 61 atoms): 219 to 245 s each on 8 vCPUs (AMD EPYC).", "HSE06 relaxation, with a search for lower states, in our DFT code, 10 runs (60 to 61 atoms): 163 to 3,662 s each on 8 vCPUs (AMD EPYC, Intel Xeon).", "HSE06 band edges of the host in our DFT code (5 atoms): 8 s on 16 vCPUs (AMD EPYC).", "HSE06 relaxation of the host's own cell in our DFT code (5 atoms): 14 s on 8 vCPUs (AMD EPYC).", "HSE06 band edges of the host in our DFT code (5 atoms): 40 s on 8 vCPUs (Intel Xeon).", "DD-RSH-CAM single point, with a search for lower states, in our DFT code, 2 runs (60 to 61 atoms): 339 to 547 s each on 8 vCPUs (AMD EPYC, Intel Xeon).", "DD-RSH-CAM relaxation, with a search for lower states, in our DFT code, 10 runs (60 to 61 atoms): 299 to 11,871 s each on 8 vCPUs (AMD EPYC, Intel Xeon).", "DD-RSH-CAM band edges of the host in our DFT code (5 atoms): 9 s on 16 vCPUs (AMD EPYC).", "DD-RSH-CAM relaxation of the host's own cell in our DFT code (5 atoms): 21 s on 8 vCPUs (AMD EPYC).", "DD-RSH-CAM band edges of the host in our DFT code (5 atoms): 21 s on 8 vCPUs (AMD EPYC).", "HSE06 relaxation, with a search for lower states, in our DFT code (61 atoms): 22 s on one H100.", "DD-RSH-CAM relaxation, with a search for lower states, in our DFT code (61 atoms): 36 s on one H100.", "HSE06 single point of a reference in our DFT code (2 atoms): 29 s on 8 vCPUs (AMD EPYC).", "r²SCAN single point, with a search for lower states, in our DFT code, 5 runs (60 to 61 atoms): 29 to 159 s each on 8 vCPUs (AMD EPYC, AMD EPYC 9755).", "r²SCAN single point of a reference in our DFT code (2 atoms): 8 s on 8 vCPUs (AMD EPYC)."]}